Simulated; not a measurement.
{"step": "RhCl(PF3)2* + Al(CH3)2* → Al(CH3)2Cl* + Rh(PF3)2*", "face": "Rh(111)", "about": "Part of a network of reactions for the thermal atomic layer deposition of Rh on itself. The slab was cut from the crystal at rev-vdW-DF2's lattice (a = 3.811 Å), and is 6.6 Å thick, with its lowest 50% of atoms held. In rev-vdW-DF2's tests of this slab with Cl, CO and an adatom, a finer k-mesh than the energies' moved an energy of adsorption by up to 0.01 eV (0.6%), a wider cell (where the site was the same) by 0.04 eV (2.1%), and more held layers by 0.06 eV (3.0%), where the percentages are of those energies' mean size. The clean slab has no moment in rev-vdW-DF2, but r²SCAN+rVV10 has a magnetic state that is 3 meV an atom lower, which isn't used.", "method": "Plane-wave PAW DFT in our DFT code. rev-vdW-DF2 made the structures and vibrations, from starts that learned potentials proposed, and r²SCAN+rVV10, optB88-vdW and RPBE are single points on those structures. optB88-vdW is close kin to rev-vdW-DF2, so their agreement shows little, and RPBE has no dispersion, so it binds large fragments too weakly. A star marks what is adsorbed. Each fragment is alone in its cell on a clean face, where a film that grows is crowded and rough. Energies are electronic, with no zero-point energy unless they say so. The slab is Rh100, with its lowest 50 atoms held, in a cell of 1.57 nm² by 25 Å, with a dipole correction. Its k-mesh is 2×2 shifted for structures and 3×3 for energies, which are extrapolated from a Gaussian smearing of 0.2 eV. Each energy had a search for lower electronic states. rev-vdW-DF2's also tested for a magnet, and the other methods have spin only where it found one. Reactants and products are each at their lowest found, and apart, from runs that aren't among those timed here. For a metal complex that any cycle doses, a whole silane, H2, O2, O3 and N2O, that is only among the forms in which it lands from the gas.", "search": "The learned potential PET-MAD began 36 scans and 80 guesses with the bonds half made, and refined the lowest.", "known_errors": ["Against 9 binding energies of H, O and small molecules on Ru, Rh and Ir, derived from measurements, the mean absolute error was 0.33 eV (29% of the mean size) in rev-vdW-DF2, 0.49 (43%) in r²SCAN+rVV10, 0.33 (29%) in optB88-vdW and 0.29 (25%) in RPBE. In rev-vdW-DF2, all of them were too strong. RPBE's error is mostly that of NH₃ and two alkanes, which it binds too weakly or not at all. In rev-vdW-DF2, 7 differences between them of over 0.2 eV (0.61 on average) were 25% off, and 100% had the right sign. So rev-vdW-DF2 missed our pass mark (0.2 eV and 25%, with differences under 50% off and 85% right in sign). Trends between faces are barely tested. No measured case had a halogen, a precursor or a large ligand, or was on Mo or a compound.", "In all 26 whole reactions that were checked against tabulated enthalpies (of metal halides, carbonyls and RuO₄), all four methods put the way from the gaseous precursor to the film too far uphill, by a mean 1.6 to 1.9 eV a molecule (47% to 57% of the mean size). Their spread doesn't show this error, and how it's shared among the steps is unknown.", "A random 162 steps were searched again on PET-MAD alone, about three times as hard and from another seed. In rev-vdW-DF2 its top was over 0.1 eV lower (about 14% of a typical barrier) in 24, and that much higher in 11. Only 10 of the lower ones were converged saddles that lead to the products, and those were at most 0.5 eV lower.", "As a test of the program alone, VASP made r²SCAN+rVV10 single points on the same structures for 1099 steps of smaller fragments without spin. Its barriers differed from our DFT code's by a mean 0.004 eV (0.6% of their mean size), and by at most 0.03."], "outcome": "Its barrier is unknown, which doesn't show that the step is slow. The search with the potential found no path from these reactants to these products.", "reaction_energy_eV": {"rev-vdW-DF2": 0.22, "r²SCAN+rVV10": 0.26, "optB88-vdW": 0.2, "RPBE": -0.05, "range": "0.31 eV, 170% of their mean size (0.06 eV without RPBE)", "signs": "differ, but only by RPBE's"}, "notes": ["Whatever has over nine atoms other than H is in a wider cell than the rest. Each energy is taken against its own cell's clean slab."], "run_times": ["a search for a fragment's poses with the learned potential PET-MAD (110 atoms): 782 s on 16 vCPUs (AMD EPYC).", "a search for a step's saddles with the learned potential PET-MAD (119 atoms): 3,385 s on 16 vCPUs (AMD EPYC)."]}